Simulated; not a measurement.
{"formula": "Mg9V10O24", "space_group": "P-1", "property": "orbital make-up of the electronic states", "method": {"name": "r²SCAN+U (U = 1 eV on V), with Löwdin's projections of the states", "program": "our DFT code", "known_error": "In our tests on eleven compounds of Cr to Ni, VASP's U, which acts on other orbitals than our DFT code's, gave the d states 1 to 9 points more of the valence edge, in one made the lowest empty state another band's, and moved the d states' centre up by up to 0.4 eV and the anion's p down by up to 0.6 in the five where those were compared, while another choice of orbitals often changes a share by 10 to 60% of itself."}, "notes": ["Our DFT code projects the states on free atoms' orbitals, made orthogonal by Löwdin's method, and our own script averages over energy, so counts and shares are approximate.", "A shell's centre is the mean energy of the middle 80% of its filled states, over all its element's atoms, and its marks are the means around their 10% and 90% points. Its count includes its share of the bonds, so a formally empty shell has one too.", "What a shell has below the lowest energy that is counted, as in the 2s bands of N, O and F, is left out, so its count can be short.", "Energies are from the valence-band top, and states are counted down to −12 eV. A shell may have gaps between its marks, so its centre is a mean and needn't be a level. Weight in a distant band can pull a mark far out, and the centre too.", "The U lowers the filled states of the shell that it acts on and raises the empty ones, so these figures depend on its size.", "The shares of the highest filled and the lowest empty state are means over any states that are degenerate with them. Those within 0.3 eV can differ, since a flatter band nearby can outweigh that state.", "The rest of the states lies in shells that aren't named, such as most elements' outer s, or in no orbital, as between the atoms. Most metals' empty p shells aren't projected on, so their neighbours' counts and shares take in part of that weight.", "The remaining notes are on the crystal's structure and ground state.", "In our tests on oxides, the gap in r²SCAN with a U missed measured ones by 0.5 eV on average, and was about as often too wide as too narrow.", "r²SCAN+U can choose the wrong magnetic order, or give one to a crystal that really has none.", "With a U, an order of the d orbitals can distort a crystal far more than it really does."], "caution": "The crystal's structure or ground state is in some doubt; see the notes after the results.", "values": {"filled_shells": {"V 3d": {"electrons_per_atom": 3.1, "centre_eV": -2.94, "lower_mark_eV": -6.4, "upper_mark_eV": -0.7}, "O 2p": {"electrons_per_atom": 5.2, "centre_eV": -4.75, "lower_mark_eV": -6.5, "upper_mark_eV": -3.0}}, "shares_within_0.3_eV_of_the_valence_band_top_percent": {"V 3d": 75, "O 2p": 22, "the rest": 3}, "shares_within_0.3_eV_of_the_conduction_band_bottom_percent": {"V 3d": 87, "O 2p": 11, "the rest": 2}, "shares_of_the_highest_filled_state_percent": {"V 3d": 73, "O 2p": 24, "the rest": 3}, "shares_of_the_lowest_empty_state_percent": {"V 3d": 88, "O 2p": 9, "the rest": 2}}, "structure": {"cell": {"a": 5.892, "b": 5.907, "c": 15.024, "alpha": 89.11, "beta": 89.5, "gamma": 60.28}, "sites": [["Mg", "1a", 0, 0, 0], ["Mg", "1c", 0, 0.5, 0], ["Mg", "1d", 0.5, 0, 0], ["Mg", "2i", 0.1678, 0.6664, 0.5418], ["Mg", "2i", 0.1722, 0.6604, 0.7995], ["Mg", "2i", 0.4927, 0.0019, 0.8464], ["V", "1e", 0.5, 0.5, 0], ["V", "1f", 0.5, 0, 0.5], ["V", "2i", 0.1607, 0.6729, 0.1647], ["V", "2i", 0.1672, 0.1667, 0.6627], ["V", "2i", 0.3234, 0.835, 0.3376], ["V", "2i", 0.3262, 0.3466, 0.3373], ["O", "2i", 0.0019, 0.4702, 0.7473], ["O", "2i", 0.0085, 0.9808, 0.2569], ["O", "2i", 0.1604, 0.1708, 0.9158], ["O", "2i", 0.1714, 0.6626, 0.4107], ["O", "2i", 0.1777, 0.6641, 0.9301], ["O", "2i", 0.1929, 0.1593, 0.4179], ["O", "2i", 0.3342, 0.8313, 0.0842], ["O", "2i", 0.3382, 0.3307, 0.0798], ["O", "2i", 0.3394, 0.8537, 0.5844], ["O", "2i", 0.3498, 0.3097, 0.5879], ["O", "2i", 0.4641, 0.5144, 0.252], ["O", "2i", 0.4829, 0.0134, 0.2747]], "relaxed_in": "r²SCAN+U (U = 1 eV on V)", "starting_structure": "a calculated one from the Materials Project"}, "ground_state": {"method": "r²SCAN+U", "program": "our DFT code", "energy_above_hull_meV_per_atom": 87, "magnetic_order": "ferrimagnetic"}, "notes_on_the_results": {"notes": ["The remaining notes are on the crystal's structure and ground state.", "The crystal's relaxation began in space group C2/m with 43 atoms in the primitive cell, and didn't keep that symmetry.", "Against the structure on which the magnetic orders were first compared, the lowest one's relaxation strains the crystal by up to 1.2% and shifts atoms by up to 0.08 Å.", "The electrons with a U may settle in several states, and this is the lowest that a search found in this cell."]}, "run_times": {"this_property": ["Our DFT code, r²SCAN+U single point with density of states (43 atoms, 108 k-points, 484-point k-mesh for the density of states, spin-polarised): 11 min on 16 vCPUs (AMD EPYC)."]}}